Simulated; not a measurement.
{"formula": "SnGeS3", "space_group": "P2_1/c", "property": "point defect", "of": {"defect": "F on S's site", "site": ["S", "4e", 0.0529, 0.6769, 0.9196]}, "method": {"name": "HSE06 supercell at one k-point, with the atoms held where r²SCAN+rVV10 left them after a search in PBEsol, and corrected for its size", "program": "VASP 6.6.1, with our DFT code for the band gap and the permittivities, and pydefect 0.10.1 for the correction"}, "notes": ["Charges from +1 to −1 were calculated, in a supercell of 60 atoms whose images lie 10.1 Å apart. There, at one mean-value k-point, away from Γ, VASP relaxed 13 defect structures with PBEsol, and then, with r²SCAN+rVV10, the best at each charge that the defect held. A relaxation stops, often at its first step in the second functional, once it is predicted to gain under 4 meV more in the first or 8 meV in the second, and that gain is counted. One that runs out of steps may have up to 50 meV left. The size correction (after Kumagai and Oba) uses a static permittivity of 9 to 57 by axis. Of three sites it is on the one that is lowest at a charge of +1, by 0.03 and 0.62 eV in PBEsol. Its other charges were started only there, and on another site its levels may differ.", "VASP then ran HSE06 on four of the defect's structures and on the perfect cell, with the atoms held. Those are the states that were stable in r²SCAN or might become so, and the hybrid hasn't tested any other charge. The valence-band top is the perfect cell's highest level, moved by r²SCAN's step from its k-point to the true top, and the gap of 2.2 eV is HSE06's by our DFT code. These values leave out spin–orbit coupling, which hardly changes the ground state's gap.", "Only the nearest neighbours are listed, so longer bonds may be left out.", "The remaining notes are on the crystal's structure and ground state.", "The gap in r²SCAN+rVV10 is typically 20 to 30% too narrow, by our tests."], "caution": "The crystal's structure or ground state is in some doubt; see the notes after the results.", "values": {"host_band_gap_eV": 2.17, "stable_charges": [1, -1], "transition_levels": [{"charges": "+1/-1", "above_valence_band_eV": 1.06, "below_conduction_band_eV": 1.1}]}, "structure": {"cell": {"a": 7.312, "b": 10.14, "c": 6.849, "beta": 105.2}, "sites": [["Sn", "4e", 0.1234, 0.0802, 0.2743], ["Ge", "4e", 0.3177, 0.7093, 0.4966], ["S", "4e", 0.0529, 0.6769, 0.9196], ["S", "4e", 0.2225, 0.5054, 0.415], ["S", "4e", 0.4907, 0.2159, 0.6873]], "relaxed_in": "r²SCAN+rVV10", "starting_structure": "a measured one from the Crystallography Open Database"}, "ground_state": {"method": "r²SCAN+rVV10", "program": "our DFT code", "energy_above_hull_meV_per_atom": 0, "magnetic_order": "none"}, "notes_on_the_results": {"notes": ["As the Fermi level rises through the gap, the defect's charge goes from +1 to −1. (+1/−1) lies 1.06 eV above the valence-band top and 1.10 eV below the conduction-band bottom. It takes more than one electron at once (negative U), and there the charge 0 lies 0.64 eV higher.", "Counting from the valence-band top, the study from r²SCAN+rVV10's energies, in the same gap, has (+1/−1) at 0.91 eV.", "At a charge of +1, it has 1 Ge at 1.80 Å, where S had 1 Ge at 2.20 Å, and lies 0.6 Å off the site. At a charge of −1, it has 2 Sn at 2.14 to 2.49 Å, where S had 1 Ge at 2.20 Å (of which 1 Ge is now 2.69 Å away), and lies 1.2 Å off the site.", "The remaining notes are on the crystal's structure and ground state.", "Learned potentials relaxed some other structures of this formula and put them higher, and DFT didn't calculate them, so one may still be lower."], "on_the_method": {"known_error": "Twenty donors' levels were 0.13 eV from measured ones on average, but the eight deeper than 0.1 eV were 0.3 off and the worst 1.2."}}, "run_times": {"this_property": ["Our DFT code, r²SCAN single point (20 atoms, 20 k-points): 8 s on 4 vCPUs (AMD EPYC).", "Our DFT code, r²SCAN single point (20 atoms, 90 k-points): 15 s on 16 vCPUs (AMD EPYC).", "Our DFT code, r²SCAN single point with band energies, 2 runs (20 atoms, 20 k-points): 9 s (bands at 30 k-points) and 16 s (bands at 78 k-points) on 16 vCPUs (AMD EPYC).", "Our DFT code, r²SCAN single point with band energies (20 atoms, 20 k-points, bands at 10 k-points): 10 s on 4 vCPUs (AMD EPYC).", "Our DFT code, HSE06 single point with band energies (20 atoms, 24 k-points, bands at 2 k-points): 2.1 min on 32 vCPUs (AMD EPYC).", "Our DFT code, r²SCAN single point with band energies (20 atoms, 40 k-points, bands at 4 k-points): 20 s on 4 vCPUs (AMD EPYC).", "Our DFT code, r²SCAN DFPT Γ-point phonons, permittivity and Born charges with their ground state (20 atoms, 32 k-points, further k-points of its own for the field's response): 88 s on 16 vCPUs (AMD EPYC).", "Our DFT code, r²SCAN DFPT Γ-point phonons with their ground state (20 atoms, 120 k-points): 2.5 min on 16 vCPUs (AMD EPYC).", "pydefect, finite-size charge corrections, 17 runs: 2 to 6 s each on 4 vCPUs (AMD EPYC), summing to 56 s.", "Its runs, timed or not, include those on the perfect crystal, and the semilocal search for the defect's structures."]}}